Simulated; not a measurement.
{"formula": "TiRuPt", "space_group": "Amm2", "property": "electric field gradients and quadrupole couplings", "method": {"name": "r²SCAN", "program": "dft", "known_error": "These runs use's own PAW data, which differ from the ground state's."}, "notes": ["The gradients are for atoms at rest. Vzz is the tensor's principal value of largest size. A coupling is the size of eQVzz/h, for the isotope's tabulated quadrupole moment Q (Stone, IAEA, INDC(NDS)-0833, 2021). A site's number counts its element's sites in the structure's order.", "Spin–orbit coupling is left out, which can move the gradients at and beside Pt. In our tests it moved some heavy elements' by next to nothing, and Bi's in Bi₂Se₃ by over half."], "caution": "Some of these results are doubtful; see the notes after them.", "values": {"sites": {"Ti1": {"Vzz_1e21_V_per_m2": 0.45, "asymmetry": 0.69, "isotope": "49Ti", "quadrupole_coupling_size_MHz": 2.7, "highest_NQR_line_MHz": 0.55}, "Ti2": {"Vzz_1e21_V_per_m2": 1.24, "asymmetry": 0.38, "isotope": "49Ti", "quadrupole_coupling_size_MHz": 7.42, "highest_NQR_line_MHz": 1.57}, "Ru1": {"Vzz_1e21_V_per_m2": -6.94, "asymmetry": 0.29, "isotope": "101Ru", "quadrupole_coupling_size_MHz": 77.2, "highest_NQR_line_MHz": 22.8}, "Ru2": {"Vzz_1e21_V_per_m2": 2.32, "asymmetry": 0.94, "isotope": "101Ru", "quadrupole_coupling_size_MHz": 25.8, "highest_NQR_line_MHz": 6.89}, "Pt1": {"Vzz_1e21_V_per_m2": 4.1, "asymmetry": 0.19, "Vzz_axis": "along c"}, "Pt2": {"Vzz_1e21_V_per_m2": 6.39, "asymmetry": 0.73, "Vzz_axis": "along a"}}}, "structure": {"cell": {"a": 3.725, "b": 3.958, "c": 11.933}, "sites": [["Ti", "2a", 0, 0, 0], ["Ti", "2a", 0, 0, 0.3086], ["Ru", "2b", 0.5, 0, 0.1549], ["Ru", "2b", 0.5, 0, 0.4902], ["Pt", "2a", 0, 0, 0.6544], ["Pt", "2b", 0.5, 0, 0.8239]], "relaxed_in": "r²SCAN", "starting_structure": "a calculated one from the Alexandria database"}, "ground_state": {"method": "r²SCAN", "program": "dft", "energy_above_hull_meV_per_atom": 74, "magnetic_order": "none"}, "notes_on_the_results": {"notes": ["By Löwdin's projections in the DFT code, Pt1's d orbitals hold 8.84 electrons, and dxy + dx²−y² − (dxz + dyz)/2 − dz² is −0.06, with z along the axis of Vzz; Pt2's d orbitals hold 8.88 electrons, and dxy + dx²−y² − (dxz + dyz)/2 − dz² is −0.05, with z along the axis of Vzz. These counts move charge from anions to cations, so they compare only between sites with like neighbours, and to about 0.03 electron. A positive imbalance makes Vzz more positive, but uneven p orbitals, which aren't counted, often outweigh it.", "The gradient at Pt1 and Pt2 is what is left of large parts that cancel.", "At Ti1, Ti2, Ru1 and Ru2, a coarser mesh of k-points may change the gradient by up to a quarter, or by 0.04 × 10²¹ V/m² where it is small.", "We haven't compared a gradient at Pt1 and Pt2 with measurement, so the known error doesn't cover it.", "Where the asymmetry is near 1, Vzz's sign and axis say little."]}, "run_times": {"this_property": ["r²SCAN single point with electric field gradients (6 atoms, 4,500 k-points): 3.0 min on 4 vCPUs (Intel Xeon).", "r²SCAN single point with electric field gradients on a coarser k-mesh as a check (6 atoms, 2,080 k-points): 30 s on 4 vCPUs (Intel Xeon).", "r²SCAN single point (6 atoms, 972 k-points): 66 s on 4 vCPUs (Intel Xeon).", "Together these used 18 vCPU-minutes."]}}